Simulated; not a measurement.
{"formula": "TlCuTeSe3", "space_group": "Cmcm", "property": "optical response and colour of a metal", "method": {"name": "r²SCAN+rVV10", "program": "dft", "known_error": "In our tests on 21 metals, its reflectance near 633 nm missed the measured one by 4 percentage points in the median, but by 19 to 28 in copper, TiN and AuAl₂, and in an earlier test by 38 in VN."}, "notes": ["The spectrum is that of independent particles, without local fields or spin–orbit coupling. The free electrons' damping isn't calculated, but taken as 0.1 eV. The transitions between bands are smeared by 0.1 eV, and their lifetimes, which would smooth peaks and dips, are left out.", "A reflectance is a flat surface's at normal incidence, and the colour is that of its mirror reflection in daylight. They and ε are means over polarisations. The film is free-standing and has that mean ε, and the sunlight is AM1.5G. The sphere is far smaller than the wavelength, and a value for a range is a mean over photon energy.", "The lowest plasmon is taken as the first energy at which ε₁ rises through zero with an ε₂ under 2, or under 5 if that zero is sharp. The strongest peak of energy loss can lie far higher. Over 8 eV ε₁ often grazes zero, so the plasmon can be many eV wide, and another zero could have counted. Its energy hasn't been tested against measurement."], "structure": {"cell": {"a": 4.024, "b": 13.055, "c": 11.18}, "sites": [["Tl", "4c", 0, 0.271, 0.25], ["Cu", "4c", 0, 0.582, 0.25], ["Te", "4a", 0, 0, 0], ["Se", "4c", 0, 0.9681, 0.25], ["Se", "8f", 0, 0.3556, 0.5459]], "relaxed_in": "r²SCAN+rVV10", "starting_structure": "a calculated one from the Alexandria database"}, "values": {"unscreened_plasma_energy_of_free_electrons_eV": 3.37, "least_unscreened_plasma_energy_over_polarisations_eV": 1.58, "polarisation_of_plasmon_and_onset": "along c", "lowest_plasmon_eV": 17.22, "interband_onset_eV": null, "reflectance_percent": {"450 nm": 48, "550 nm": 50, "633 nm": 54, "650 nm": 54}, "permittivity_at_633_nm": {"ε1": 8.0, "ε2": 23}, "interband_ε2": {"0.5 eV": 12, "0.75 eV": 13, "1 eV": 16, "1.25 eV": 16, "1.5 eV": 17, "2 eV": 23, "3 eV": 14, "5 eV": 6.0}, "colour_CIELAB": {"L*": 77, "a*": 1, "b*": 3, "C*": 3}, "sunlight_absorbed_by_an_opaque_piece_percent": 47, "daylight_through_a_10_nm_film_percent": 23, "width_of_hyperbolic_range_eV": 0.31, "absorption_of_a_small_sphere_in_water_um2_per_um3": {"400 to 700 nm": 16, "700 to 1350 nm": 3.9}, "mean_interband_ε2_from_800_to_2500_nm": 15}, "ground_state": {"method": "r²SCAN+rVV10", "program": "dft", "energy_above_hull_meV_per_atom": 24, "magnetic_order": "none"}, "notes_on_the_results": {"notes": ["The free electrons' plasma energy is 3.37 eV (1.9 along a, 1.6 along b and 5.3 along c). The plasmon is given for light polarised along c, where the crystal conducts best. That polarisation's ε₁ first rises through zero at 2.82 eV, but with an ε₂ of 8.2 that is too damped to count as a plasmon. The lowest zero that is sharp, or has little loss, is the plasmon at 17.22 eV.", "Up to 8 eV, the mean ε₂ of the transitions between bands has a local peak of 23 at 2.0 eV. For light polarised along c, the ε₂ of the transitions between bands is already over 1 at 0.3 eV, the lowest energy that is looked at, so no onset is given. A clear window, in which it stays under 1 just above the plasmon, is looked for only where the plasmon lies under 5 eV.", "At 633 nm, by axis, ε is 10 + 32i along a, 17 + 27i along b and −3.2 + 10i along c. Depending on the polarisation, it reflects 58% along a, 54% along b and 50% along c, a contrast of 7 points by the unrounded values.", "The absorption of a small sphere of it in water has no strong, clear peak between 0.5 and 5 eV, but rises to 80 μm² per μm³ by 5 eV. The sphere's plasmon needs ε₁ near −3.5 and a small ε₂.", "From 0.40 eV to 0.71 eV the crystal is hyperbolic: ε₁ is negative for one polarisation and positive for another, and in both larger in size than ε₂. The loss matters least at 0.52 eV, where ε is 9.8 + 13i along a, 17 + 10i along b and −83 + 36i along c. Its lower end is set by the positive ε₁, and just beyond it ε is 9.5 + 9.9i along b. Its upper end is set by the negative ε₁, and just beyond it ε is −29 + 30i along c."]}, "run_times": {"this_property": ["r²SCAN+rVV10 single point with independent-particle optics (12 atoms, 192 k-points, 179 bands, k·p interpolation between the k-points): 43 s on 16 vCPUs (AMD EPYC)."]}}